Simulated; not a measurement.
{"formula": "Ca2Ga3Al5", "space_group": "P-4m2", "property": "plasma frequency and Fermi velocity", "method": {"name": "r²SCAN", "program": "The DFT code and BoltzTraP2 26.3.1", "known_error": "In our tests on 28 metals, its plasma frequencies missed the measured ones by 13% in the median and were mostly too high, most of all in the magnets Fe and FeSn, at 1.7 and 2.6 times the measured."}, "notes": ["BoltzTraP2 interpolated the bands from 4464 irreducible k-points. The sums over the Fermi surface are at 300 K, without spin–orbit coupling. The plasma frequency is Drude's, unscreened. All electrons are taken to have one mean free path λ, which isn't calculated. Correlations that make electrons heavier are left out."], "values": {"plasma_frequency_eV": 4.59, "rms_fermi_velocity_1e5_m_per_s": 8.1, "resistivity_times_mean_free_path_1e-16_ohm_m2": 20.6, "lowest_plasma_frequency_eV": 2.59, "highest_plasma_frequency_eV": 5.31, "resistivity_times_mean_free_path_along_best_axis_1e-16_ohm_m2": 15.9, "resistivity_times_mean_free_path_along_worst_axis_1e-16_ohm_m2": 49.6}, "structure": {"cell": {"a": 4.302, "c": 10.985}, "sites": [["Ca", "2g", 0, 0.5, 0.2458], ["Ga", "1a", 0, 0, 0], ["Ga", "2g", 0, 0.5, 0.8662], ["Al", "1b", 0.5, 0.5, 0], ["Al", "1c", 0.5, 0.5, 0.5], ["Al", "1d", 0, 0, 0.5], ["Al", "2g", 0, 0.5, 0.64]], "relaxed_in": "r²SCAN", "starting_structure": "a calculated one from the Alexandria database"}, "ground_state": {"method": "r²SCAN", "program": "dft", "energy_above_hull_meV_per_atom": 44, "magnetic_order": "none"}, "notes_on_the_results": {"notes": ["The plasma frequency is 5.31 eV in the ab plane and 2.59 along c, with a root mean square of 4.59. On their own k-mesh, these sums have 0.25 states per eV and atom at the Fermi level.", "The resistivity times λ is 15.9 × 10⁻¹⁶ Ω m² in the ab plane and 49.6 along c, with a harmonic mean of 20.6.", "The remaining notes are on the crystal's structure and ground state.", "Another structure of this formula, one from Alexandria in space group Ibam, lies 24 meV per atom below the crystal."]}, "run_times": {"this_property": ["r²SCAN single point with band energies (10 atoms, 256 k-points, bands at 50 k-points): 18 s on 4 vCPUs (AMD EPYC).", "r²SCAN single point with band energies, 11 runs (10 atoms, 256 k-points): from 9 s (bands at 105 k-points) to 58 s (bands at 2,232 k-points) on 16 vCPUs (AMD EPYC), summing to 4.1 min.", "BoltzTraP2, band interpolation and Boltzmann transport, 5 runs (10 atoms): from 5 s (5 bands, 50 irreducible k-points) to 22 s (6 bands, 1,650 irreducible k-points) on 4 vCPUs, summing to 49 s.", "BoltzTraP2, band interpolation and Boltzmann transport (10 atoms, 5 bands, 4,464 irreducible k-points): 2.9 min on 32 vCPUs (AMD EPYC).", "Together these used 2.7 vCPU-hours."]}}